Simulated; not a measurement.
{"formula": "AlGeO3", "space_group": "P-31m", "property": "point defect", "of": {"defect": "S on O's site"}, "method": {"name": "HSE06 supercell at one k-point, with the atoms held where r²SCAN left them after a search in PBEsol, and corrected for its size", "program": "VASP 6.6.1, with our DFT code for the band gap and the permittivities, and pydefect 0.10.1 for the correction", "known_error": "This sort of defect wasn't checked systematically, but donors' levels deeper than 0.1 eV were 0.3 eV from measured ones on average, and anion vacancies' 0.5 eV."}, "notes": ["Charges from +4 to −2 were calculated, in a supercell of 80 atoms whose images lie 9.6 Å apart. There, at one mean-value k-point, away from Γ, VASP relaxed 24 defect structures with PBEsol, and then, with r²SCAN, the best at each charge that the defect held. A relaxation stops, often at its first step in the second functional, once it is predicted to gain under 4 meV more in the first or 8 meV in the second, and that gain is counted. One that runs out of steps may have up to 50 meV left. The size correction (after Kumagai and Oba) uses a static permittivity of 6.8 to 9.9 by axis.", "An electron that might trap itself beside it wasn't sought. Only the nearest neighbours are listed, so longer bonds may be left out.", "The remaining notes are on the crystal's structure and ground state.", "The gap in r²SCAN is typically 20 to 30% too narrow, by our tests."], "caution": "Some of these results are doubtful; see the notes after them.", "values": {"host_band_gap_eV": 5.04, "stable_charges": null, "transition_levels": [{"charges": "+2/0", "above_valence_band_eV": null, "below_conduction_band_eV": null}, {"charges": "0/-2", "above_valence_band_eV": null, "below_conduction_band_eV": null}]}, "structure": {"cell": {"a": 4.822, "c": 5.785}, "sites": [["Al", "2c", "1/3", "2/3", 0], ["Ge", "2e", 0, 0, 0.2916], ["O", "6k", 0.3446, 0, 0.1798]], "relaxed_in": "r²SCAN", "starting_structure": "a calculated one from the Open Quantum Materials Database"}, "ground_state": {"method": "r²SCAN", "program": "our DFT code", "energy_above_hull_meV_per_atom": 19, "magnetic_order": "none"}, "notes_on_the_results": {"notes": ["VASP then ran HSE06 on five of the defect's structures and on the perfect cell, with the atoms held. Those are the states that were stable in r²SCAN or might become so, and the hybrid hasn't tested any other charge. The valence-band top is the perfect cell's highest level, moved by r²SCAN's step from its k-point to the true top, and the gap of 5.0 eV is HSE06's by our DFT code.", "The study in r²SCAN has these doubts. At a charge of +1 no opposite charge draws the hole, and the perfect crystal may trap one about as deeply, as it did in about half of our other such cases. So that charge's energy and levels aren't settled. At a charge of −2, but for the move of the conduction-band bottom to HSE06's, electrons are bound hardly more deeply than in the perfect crystal, if at all, and may lie on the host. So that charge isn't counted. Whether a charge more positive than 0 is stable isn't known, since that turns on an energy that this method can't give. Whether a charge more negative than 0 is stable isn't known, since that turns on an energy that this method can't give. The hybrid ran only on its structures, so a level beside a charge of +1 and −2 isn't settled here either.", "As the Fermi level rises through the gap, the defect's charge seems to go from +2 to 0, then −2. (+2/0) isn't settled, and came out 0.76 eV above the valence-band top and 4.27 eV below the conduction-band bottom. It takes more than one electron at once, but there the charge +1 lies 0.08 eV higher, so near that a negative U isn't shown. (0/−2) isn't settled, and came out 4.78 eV above the valence-band top and 0.25 eV below the conduction-band bottom. It takes more than one electron at once (negative U), and there the charge −1 lies 0.87 eV higher.", "Counting from the valence-band top, the study from r²SCAN's energies, in the same gap, has (+2/+1) unsettled at 0.12 eV; (+1/0) at 1.32 eV; (0/−2) at 4.67 eV. That study's energy at a charge of +1 isn't plain r²SCAN's, whose self-interaction tends to spread a carrier. The trapped hole's energy is taken from its orbital, as calculated in the same structure without that carrier. Not all of that study's levels are settled.", "At a charge of 0, it has 1 Ge at 2.15 Å and 2 Al at 2.36 Å, where O had 1 Ge at 1.78 Å and 2 Al at 1.89 Å, and lies 0.7 Å off the site. At a charge of −2, it has 2 Al at 2.36 Å, 2 Ge at 2.41 to 2.80 Å and 2 O at 2.71 Å, where O had 1 Ge at 1.78 Å, 2 Al at 1.89 Å and 2 O at 2.74 Å (of which 1 Ge is now 3.70 Å away), and lies 0.9 Å off the site, and one Ge atom has moved 1.8 Å away from the defect's site. At a charge of +2, it has 2 Ge at 2.12 to 2.25 Å, where O had 1 Ge at 1.78 Å and 2 Al at 1.89 Å (of which 2 Al are now 3.11 Å away), and lies 1.4 Å off the site.", "With self-interaction taken out, the study in r²SCAN traps a hole 1.32 eV from the valence-band top, at a charge of +1. Methods can differ by half an eV or more on such a carrier, even on one structure.", "That near the conduction-band bottom, and at so high a charge, (0/−2) may not lie in the gap at all, given the error of the correction for the cell's size.", "HSE06 often makes so wide a gap too narrow, by a few tenths of an eV or, in the widest, by over 2 eV, so levels may lie further from one edge or both than is given, and one just inside the true gap may be missed."]}, "run_times": {"this_property": ["Our DFT code, r²SCAN single point (10 atoms, 81 k-points): 8 s on 4 vCPUs (AMD EPYC 7R43).", "Our DFT code, HSE06 single point with band energies (10 atoms, 4×4×4 k-mesh, bands at 1 k-point): 8 s on 16 vCPUs (AMD EPYC).", "Our DFT code, r²SCAN single point with band energies (10 atoms, 180 k-points, bands at 4 k-points): 6 s on 4 vCPUs (Intel Xeon 6975P-C).", "Our DFT code, r²SCAN DFPT Γ-point phonons, permittivity and Born charges with their ground state (10 atoms, 81 k-points, further k-points of its own for the field's response): 22 s on 4 vCPUs (AMD EPYC 9R45).", "pydefect, finite-size charge corrections, 46 runs: 2 to 6 s each on 4 vCPUs (AMD EPYC), summing to 2.3 min.", "Its runs, timed or not, include those on the perfect crystal, and the semilocal search for the defect's structures."]}}